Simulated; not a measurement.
{"formula": "CsAuS3", "space_group": "C2/c", "property": "band gap", "method": {"name": "HSE06, without phonons or spin–orbit coupling, but for the values that name the coupling", "program": "dft", "known_error": "In our tests on 150 semiconductors to which it gave 1 to 4 eV, HSE06 missed the measured gap by 0.3 eV on average, and was up to about 1 eV too narrow in ionic ones."}, "notes": ["HSE06's band edges were sought on its k-mesh, at points where the ground state's bands lie at or near their edges, and where its own levels pointed to a narrower gap. So a place that symmetry doesn't fix is usually taken from those bands, and is only rough.", "The change that spin–orbit coupling makes to the gap is from HSE06 made self-consistent with it.", "Coordinates of k are in the reciprocal axes of the conventional cell."], "values": {"band_gap_eV": 2.9, "gap_type": "indirect", "valence_top_at": "near k = (0.58, 0, −0.57)", "conduction_bottom_at": "zone-boundary point k = (0, 1, 0)", "least_direct_gap_eV": 3.01, "least_direct_gap_at": "near k = (0.5, 0, 0.15)", "band_gap_with_spin_orbit_eV": 2.88, "least_direct_gap_with_spin_orbit_eV": 2.97}, "structure": {"cell": {"a": 6.199, "b": 13.442, "c": 7.346, "beta": 113.18}, "sites": [["Cs", "4e", 0, 0.1466, 0.25], ["Au", "4e", 0, 0.4197, 0.25], ["S", "4e", 0, 0.814, 0.25], ["S", "8f", 0.2289, 0.4072, 0.07]], "relaxed_in": "r²SCAN+rVV10", "starting_structure": "a calculated one, made by putting other elements into a structure from the Materials Project or the Crystallography Open Database and relaxing it with the learned potential PET-OMat"}, "ground_state": {"method": "r²SCAN+rVV10", "program": "dft", "energy_above_hull_meV_per_atom": 0, "band_gap_eV": 2.21, "band_gap_with_spin_orbit_eV": 2.18, "magnetic_order": "none"}, "run_times": {"this_property": ["HSE06 single point with band energies, 2 runs (10 atoms): 14 s (20 k-points, bands at 2 k-points) and 22 s (36 k-points, bands at 8 k-points) on 16 vCPUs (Intel Xeon).", "HSE06+SOC single point with band energies (10 atoms, 20 k-points, bands at 2 k-points): 95 s on 16 vCPUs (Intel Xeon).", "Together these used 35 vCPU-minutes."]}}